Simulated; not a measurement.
{"formula": "PbAl2GeO6", "space_group": "C2/c", "property": "spin–orbit splittings at the band edges", "method": {"name": "r²SCAN with spin–orbit coupling", "program": "dft", "known_error": "In our tests on 11 semiconductors with no atom heavier than tellurium, r²SCAN's split-off energies were typically 5% under the measured ones (in Carrier and Wei, arXiv:cond-mat/0403409), while its gaps are usually too narrow, and its spin splittings have had only one test against measurement (Sakano et al., arXiv:1205.3005)."}, "notes": ["The bands, and so the gap, were made self-consistent with spin–orbit coupling, with no atom moved.", "The crystal has an inversion, which with time reversal keeps every level twofold, so no band's spins are split.", "Coordinates of k are in the reciprocal axes of the conventional cell.", "The remaining notes are on the crystal's structure and ground state.", "The gap in r²SCAN is typically 20 to 30% too narrow, by our tests.", "With spin–orbit coupling a gap in r²SCAN is usually too narrow, so it needn't be nearer the real one than the gap without."], "structure": {"cell": {"a": 9.571, "b": 11.131, "c": 5.62, "beta": 109.66}, "sites": [["Pb", "4e", 0, 0.1502, 0.25], ["Al", "8f", 0.2401, 0.0798, 0.8488], ["Ge", "4e", 0, 0.6984, 0.25], ["O", "8f", 0.0743, 0.3739, 0.0375], ["O", "8f", 0.1369, 0.208, 0.7041], ["O", "8f", 0.1849, 0.0243, 0.097]], "relaxed_in": "r²SCAN", "starting_structure": "a calculated one from the Alexandria database"}, "values": {"r²SCAN_gap_without_the_coupling_eV": 4.28, "r²SCAN_gap_with_the_coupling_eV": 3.86, "valence_top_at": "near k = (0.5, 0, 0.29)", "conduction_bottom_at": "near k = (0.77, 0.02, 0.02)", "valence_spin_splitting_meV": 0, "valence_spin_splitting_coefficient_α_eV_Å": 0, "conduction_spin_splitting_meV": 0, "conduction_spin_splitting_coefficient_α_eV_Å": 0}, "ground_state": {"method": "r²SCAN", "program": "dft", "energy_above_hull_meV_per_atom": 75, "magnetic_order": "none"}, "notes_on_the_results": {"notes": ["Without the coupling, neither edge is a threefold level that lies clear of the other bands, so no split-off energy is given."]}, "run_times": {"this_property": ["r²SCAN+SOC single point with band energies (20 atoms, 36 k-points, with a search for the band edges over many further k-points): 23 s on 16 vCPUs (Intel Xeon)."]}}